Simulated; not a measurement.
{"formula": "YCo2RhB2", "space_group": "Cmmm", "property": "orbital make-up of the electronic states", "method": {"name": "r²SCAN, with Löwdin's projections of the states", "program": "our DFT code", "known_error": "In our tests on 61 crystals, our DFT code and VASP agreed within 0.05 eV on a centre and 1 point on a share nine times in ten, but another choice of orbitals often changes a share by 10 to 60% of itself, and typically moves a centre by 0.1 eV, or by 0.3 for an early metal's d and 0.7 for a metal's p."}, "notes": ["Our DFT code projects the states on free atoms' orbitals, made orthogonal by Löwdin's method, and our own script averages over energy, so counts and shares are approximate.", "A shell's centre is the mean energy of the middle 80% of its filled states, over all its element's atoms, and its marks are the means around their 10% and 90% points. Its count includes its share of the bonds, so a formally empty shell has one too.", "Energies are from the Fermi level, and states are counted down to −12 eV, or −17 for Y 4d and B 2p. A shell may have gaps between its marks, so its centre is a mean and needn't be a level. Weight in a distant band can pull a mark far out, and the centre too.", "Densities of states are of both spins, and are converged to about 5%, except beside narrow peaks and in dips. Those at the Fermi level are averaged over about 0.1 eV, so beside a steep edge they take in its tail.", "The rest of the states lies in shells that aren't named, such as most elements' outer s, or in no orbital, as between the atoms. Most metals' empty p shells aren't projected on, so their neighbours' counts and shares take in part of that weight.", "The d shell of Y is wide enough to take in part of the neighbours' states, so its weight in the filled states and at the Fermi level can be too high.", "The remaining notes are on the crystal's structure and ground state.", "r²SCAN puts the magnetic metals Cr, Fe and Co too low in energy beside many of their compounds, so one that has been made can seem unstable, most of all where that element is among its competing phases.", "r²SCAN can give a metal moments that are too large, or that the real one lacks, and can choose the wrong order."], "structure": {"cell": {"a": 5.08, "b": 9.074, "c": 3.004}, "sites": [["Y", "2a", 0, 0, 0], ["Co", "4f", 0.25, 0.25, 0.5], ["Rh", "2c", 0.5, 0, 0.5], ["B", "4i", 0, 0.3207, 0]], "relaxed_in": "r²SCAN", "starting_structure": "a calculated one, made by putting other elements into a structure from the Materials Project or the Crystallography Open Database and relaxing it with the learned potential PET-OMat"}, "values": {"filled_shells": {"Y 4d": {"electrons_per_atom": 2.1, "centre_eV": -2.96, "lower_mark_eV": -7.2, "upper_mark_eV": -0.7}, "Co 3d": {"electrons_per_atom": 7.8, "centre_eV": -2.26, "lower_mark_eV": -4.6, "upper_mark_eV": -0.9}, "Rh 4d": {"electrons_per_atom": 8.2, "centre_eV": -3.52, "lower_mark_eV": -6.1, "upper_mark_eV": -1.3}, "B 2p": {"electrons_per_atom": 2.6, "centre_eV": -4.1, "lower_mark_eV": -6.6, "upper_mark_eV": -1.4}}, "states_at_the_fermi_level_per_eV_per_atom": 0.26, "mean_states_per_eV_per_atom_in_ranges_from_the_fermi_level": {"−1.5 to 0 eV": 0.82, "−0.3 to 0 eV": 0.25, "0 to 0.3 eV": 0.29, "0 to 1.5 eV": 0.5}, "shares_at_the_fermi_level_percent": {"Co 3d": 37, "Rh 4d": 20, "Y 4d": 16, "B 2p": 16, "the rest": 11}, "states_at_the_fermi_level_per_eV_per_atom_of_its_element": {"Y 4d": 0.25, "Co 3d": 0.29, "Rh 4d": 0.31, "B 2p": 0.12}}, "ground_state": {"method": "r²SCAN", "program": "our DFT code", "energy_above_hull_meV_per_atom": 31, "magnetic_order": "antiferromagnetic"}, "notes_on_the_results": {"notes": ["Within 1.5 eV of the Fermi level the density of states, per eV and atom and averaged over about 0.1 eV, is highest (1.61) at the lower end of that range. Within 1.5 eV of the Fermi level it is lowest (0.23) at −0.10 eV."]}, "run_times": {"this_property": ["Our DFT code, r²SCAN single point with density of states (12 atoms, 336 k-points, 2,288-point k-mesh for the density of states, spin-polarised): 41 s on 16 vCPUs (AMD EPYC)."]}}